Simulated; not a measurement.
{"formula": "Pd2InGa", "space_group": "P4/mmm", "property": "orbital make-up of the electronic states", "method": {"name": "r²SCAN, with Löwdin's projections of the states", "program": "our DFT code", "known_error": "In our tests on 61 crystals, our DFT code and VASP agreed within 0.05 eV on a centre and 1 point on a share nine times in ten, but another choice of orbitals often changes a share by 10 to 60% of itself, and typically moves a centre by 0.1 eV, or by 0.3 for an early metal's d and 0.7 for a metal's p."}, "notes": ["Our DFT code projects the states on free atoms' orbitals, made orthogonal by Löwdin's method, and our own script averages over energy, so counts and shares are approximate.", "A shell's centre is the mean energy of the middle 80% of its filled states, over all its element's atoms, and its marks are the means around their 10% and 90% points. Its count includes its share of the bonds, so a formally empty shell has one too.", "Energies are from the Fermi level, and states are counted down to −12 eV, or −17 for In 5s, In 5p, Ga 4s and Ga 4p. A shell may have gaps between its marks, so its centre is a mean and needn't be a level. Weight in a distant band can pull a mark far out, and the centre too.", "Densities of states are of both spins, and are converged to about 5%, except beside narrow peaks and in dips. Those at the Fermi level are averaged over about 0.1 eV, so beside a steep edge they take in its tail.", "The rest of the states lies in shells that aren't named, such as most elements' outer s, or in no orbital, as between the atoms. Most metals' empty p shells aren't projected on, so their neighbours' counts and shares take in part of that weight.", "These states are calculated without spin–orbit coupling, which would split In 5p."], "structure": {"cell": {"a": 3.088, "c": 6.708}, "sites": [["Pd", "2g", 0, 0, 0.2808], ["In", "1c", 0.5, 0.5, 0], ["Ga", "1d", 0.5, 0.5, 0.5]], "relaxed_in": "r²SCAN", "starting_structure": "a calculated one from the Alexandria database"}, "values": {"filled_shells": {"Pd 4d": {"electrons_per_atom": 9.3, "centre_eV": -3.52, "lower_mark_eV": -5.3, "upper_mark_eV": -2.0}, "In 5s": {"electrons_per_atom": 1.0, "centre_eV": -6.73, "lower_mark_eV": -9.2, "upper_mark_eV": -1.9}, "In 5p": {"electrons_per_atom": 2.1, "centre_eV": -3.95, "lower_mark_eV": -8.0, "upper_mark_eV": -0.6}, "Ga 4s": {"electrons_per_atom": 1.0, "centre_eV": -7.69, "lower_mark_eV": -9.8, "upper_mark_eV": -2.7}, "Ga 4p": {"electrons_per_atom": 2.1, "centre_eV": -4.21, "lower_mark_eV": -8.2, "upper_mark_eV": -0.7}}, "states_at_the_fermi_level_per_eV_per_atom": 0.36, "mean_states_per_eV_per_atom_in_ranges_from_the_fermi_level": {"−1.5 to 0 eV": 0.39, "−0.3 to 0 eV": 0.35, "0 to 0.3 eV": 0.34, "0 to 1.5 eV": 0.25}, "shares_at_the_fermi_level_percent": {"Pd 4d": 32, "In 5p": 21, "Ga 4p": 19, "In 5s": 10, "Ga 4s": 10, "the rest": 7}, "states_at_the_fermi_level_per_eV_per_atom_of_its_element": {"Pd 4d": 0.23, "In 5s": 0.15, "In 5p": 0.3, "Ga 4s": 0.14, "Ga 4p": 0.27}}, "ground_state": {"method": "r²SCAN", "program": "our DFT code", "energy_above_hull_meV_per_atom": 49, "magnetic_order": "none"}, "notes_on_the_results": {"notes": ["Within 1.5 eV of the Fermi level the density of states, per eV and atom and averaged over about 0.1 eV, is highest (0.57) at −0.85 eV. Within 1.5 eV of the Fermi level it is lowest (0.19) at +0.85 eV.", "The remaining notes are on the crystal's structure and ground state.", "Another structure of this formula, one from Alexandria in space group P6_3/mmc, lies 38 meV per atom below the crystal."]}, "run_times": {"this_property": ["Our DFT code, r²SCAN single point with density of states (4 atoms, 864 k-points, 4,410-point k-mesh for the density of states): 22 s on 4 vCPUs (Intel Xeon)."]}}